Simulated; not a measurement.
{"material": "amorphous HfAl₂O₅", "defect": "Cr in place of Al", "method": "These results are calculated by density functional theory, in the hybrid HSE06 unless a key names another functional. The film is modelled by 6 periodic cells, with no surface, which were chosen from 8 for a low energy and a wide gap. First the learned potential PET-MAD-S 1.6 quenched them from the melt at about 70 K/ps, with springs to keep hot anions from pairing. r²SCAN then aged each by keeping whichever of over 100 local disturbances lowered it, and r²SCAN+rVV10 relaxed it to zero stress. Plain r²SCAN then relaxed its atoms once more. Each site is a random Al atom of a cell. The film only relaxes about the defect, and isn't melted or annealed with it, so an impurity that was there during growth may be bonded otherwise. Our plane-wave PAW DFT code relaxed each charge at fixed volume and spin, first in r²SCAN (500 eV) from distorted starts and from the neighbouring charges' structures, and then in HSE06 (450 eV) from the best of those, at the k-point (¼, ¼, ¼), with Γ too for the band edges. Spin–orbit coupling and zero-point motion are left out. Charged cells have Kumagai and Oba's correction, and vertical levels that of Gake et al., both in our own code, with the film's dielectric constants from perturbation theory in r²SCAN, at Γ in one to three of its cells.", "known_error": "In our tests, mostly on vacancies, H and main-group guests in oxides and nitrides, a site's thermodynamic level in HSE06 moved by 0.05 eV in VASP at the same structures (root mean square), by 0.2 in a cell four times as large, and by 0.2 with 60% more starts, which moved a mean of six sites by 0.1. Most hardly moved, and a few by 1 eV or more. Those starts moved HSE06's vertical levels by 0.4 eV, and formation energies in both HSE06 and r²SCAN by 0.2, apart from two sites in Si₃N₄. Where we compared them, HSE06's gaps of such cells lay from about 1.5 eV under measured ones (SiO₂ and AlN) to about 1 over (Nb₂O₅), so whether a level near an edge is in a real film's gap isn't settled.", "check_against_measurements": "In HSE06, eleven vertical levels in amorphous oxides were 0.9 eV from measured absorption, photoemission and detrapping energies (root mean square), which misses our bar of 0.6, though an absorption also has the attraction that these leave out. The error in a change was 1.2 eV, against 2.1 for predicting none. HSE06's thermodynamic levels in two silicate glasses failed against redox potentials in melts: under 80% of pairs were in order, and changes were worse than predicting none. A melt compensates each charge and these cells don't, and the errors follow the defect's charge, by about 1 eV for each unit.", "definitions": "A level is the Fermi level at which two relaxed charges are equal in energy, whatever barrier lies between them. A vertical level keeps the atoms of its first charge, and has no attraction between electron and hole. Each method's edges are its own highest filled and lowest empty levels of the same cell with nothing added. They can be tail states, and they and the film's own traps can lie on the miscoordinated atoms that a fast quench leaves. U is the level at which a charge gains an electron less that at which it loses one. It is given only at sites where every carrier is on or beside the defect, and the spin on the Cr changes in both steps with no bond between anions made or broken, so its mean needn't be the difference of the mean levels. A carrier counts as spread if under about half of it lies in a sphere of 15 atoms' volume. So small a cell can't hold a shallow, hydrogen-like state. A state with no unpaired electron is spin-restricted. Each method has its own state of each charge, which is the lowest that it found, except that one with a spread carrier has to be 0.7 eV lower to count, and one with a carrier trapped elsewhere 0.5 eV. Charges that weren't tried can be lower, as the film itself can trap further carriers. A bond is any contact within 0.45 Å of the covalent radii's sum that no third atom bridges at over 80°. Formation energies have the Fermi level at the method's own valence edge, and exchange atoms with bcc Cr and fcc Al. They leave out what the glass itself gained, where undoing the defect shows a gain. If the Cr held all the change, its formal valence would be the charge plus 3. An atom's spin or share is that in its Voronoi cell.", "charges_tried": ["+3", "+2", "+1", "0", "−1"], "site": "3 of 6", "place_angstrom": [9.65, 8.5, 0.91], "bonds_of_the_Al_that_was_there_in_r2scan": "O at 1.75, O at 1.76, O at 1.78, O at 1.84 Å", "the_host_cells_atoms_by_number_of_bonds_in_r2scan": {"Al": {"4": 9, "5": 15, "6": 4}, "Hf": {"6": 4, "7": 8, "8": 2}, "O": {"2": 1, "3": 47, "4": 22}}, "structure_before_relaxing_made_from_the_r2scan_host": {"lattice_angstrom": [[10.481, 0.263, -0.038], [0.264, 10.59, -0.136], [-0.039, -0.135, 10.837]], "positions_angstrom": {"Al1": [2.54, 3.18, 4.39], "Al2": [7.61, 3.88, 3.61], "Al3": [4.09, 4.8, 6.17], "Al4": [2.14, 8.14, 10.09], "Al5": [4.67, 5.15, 3.28], "Al6": [9.76, 1.92, 10.57], "Al7": [1.59, 0.49, 8.94], "Al8": [3.72, 10.26, 3.5], "Al9": [9.7, 6.68, 6.04], "Al10": [6.31, 9.16, 2.06], "Al11": [3.95, 3.42, 10.56], "Al12": [9.69, 4.06, 1.84], "Al13": [10.24, 7.91, 8.89], "Al14": [7.59, 6.3, 1.47], "Al15": [4.96, 1.39, 8.42], "Al16": [0.6, 8.87, 3.81], "Al17": [2.54, 2.82, 7.79], "Al18": [7.03, 5.8, 5.54], "Al19": [2.71, 5.88, 8.88], "Al20": [3.35, 7.82, 2.44], "Al21": [8.26, 8.24, 3.76], "Al22": [1.1, 8.61, 6.72], "Al23": [0.82, 0.79, 4.53], "Al24": [1.73, 5.48, 1.15], "Al25": [1.81, 6.0, 4.28], "Al26": [3.59, 10.35, 6.35], "Al27": [10.05, 3.88, 5.13], "Hf28": [7.59, 8.49, 7.12], "Hf29": [4.67, 6.72, 10.85], "Hf30": [1.92, 1.95, 1.38], "Hf31": [9.55, 1.03, 7.12], "Hf32": [7.17, 3.52, 10.49], "Hf33": [4.58, 7.74, 7.24], "Hf34": [7.5, 0.05, 9.79], "Hf35": [8.48, 0.85, 2.29], "Hf36": [7.74, 6.49, 9.3], "Hf37": [5.11, 1.92, 2.23], "Hf38": [4.42, 10.18, 0.06], "Hf39": [10.28, 4.29, 8.42], "Hf40": [7.05, 3.12, 7.06], "Hf41": [6.4, 0.3, 5.38], "O42": [5.92, 7.19, 5.9], "O43": [7.96, 4.56, 1.71], "O44": [9.86, 8.2, 7.03], "O45": [2.31, 8.97, 3.36], "O46": [3.54, 5.99, 7.27], "O47": [9.78, 6.16, 9.02], "O48": [5.51, 3.45, 0.78], "O49": [1.46, 7.47, 8.39], "O50": [1.8, 4.37, 8.51], "O51": [10.19, 2.38, 1.48], "O52": [0.83, 7.2, 5.14], "O53": [5.82, 8.59, 0.39], "O54": [3.98, 3.45, 3.28], "O55": [5.61, 10.54, 9.31], "O56": [8.08, 6.46, 7.06], "O57": [5.83, 0.27, 1.38], "O58": [9.23, 0.88, 9.25], "O59": [10.29, 5.06, 6.48], "O60": [0.83, 10.07, 7.77], "O61": [8.57, 6.69, 4.64], "O62": [2.51, 3.87, 0.84], "O63": [0.13, 5.12, 1.5], "O64": [9.0, 2.91, 7.6], "O65": [8.76, 10.03, 0.68], "O66": [7.3, 4.57, 8.74], "O67": [1.02, 1.2, 10.51], "O68": [7.99, 1.82, 0.42], "O69": [9.35, 3.62, 10.21], "O70": [10.23, 0.31, 3.19], "O71": [5.78, 4.56, 6.37], "O72": [2.15, 6.3, 10.61], "O73": [7.14, 7.6, 2.54], "O74": [0.38, 8.28, 10.57], "O75": [5.58, 1.7, 6.75], "O76": [7.02, 2.29, 3.01], "O77": [7.91, 10.47, 7.52], "O78": [7.94, 1.5, 5.73], "O79": [4.77, 8.89, 3.0], "O80": [2.9, 8.75, 6.54], "O81": [3.98, 2.82, 8.86], "O82": [4.47, 6.33, 1.99], "O83": [0.94, 2.09, 8.15], "O84": [2.09, 6.49, 2.61], "O85": [7.81, 9.14, 5.25], "O86": [3.59, 5.64, 4.64], "O87": [0.47, 9.8, 5.34], "O88": [3.74, 1.65, 11.16], "O89": [6.23, 7.64, 8.49], "O90": [0.09, 1.95, 5.62], "O91": [8.02, 4.15, 5.43], "O92": [2.73, 9.84, 9.73], "O93": [4.16, 5.06, 9.86], "O94": [9.83, 8.37, 2.75], "O95": [8.5, 8.55, 9.11], "O96": [3.12, 0.86, 7.83], "O97": [5.28, 9.72, 6.41], "O98": [4.96, 0.77, 4.01], "O99": [6.61, 2.11, 9.07], "O100": [3.21, 0.46, 2.07], "O101": [6.57, 5.88, 0.04], "O102": [3.09, 3.32, 6.12], "O103": [1.64, 2.03, 3.42], "O104": [3.3, 8.44, 0.77], "O105": [1.22, 4.37, 4.44], "O106": [2.6, 0.41, 5.05], "O107": [7.59, 10.04, 3.11], "O108": [8.67, 7.14, 0.4], "O109": [3.78, 7.56, 9.22], "O110": [6.33, 5.11, 3.8], "O111": [9.38, 3.67, 3.52], "Cr112": [9.65, 8.5, 0.91]}}, "gap_in_hse06_ev": 5.73, "gap_in_r2scan_ev": 4.53, "levels": [{"charges": "+3/+2", "above_valence_edge_in_hse06_ev": 0.9, "below_conduction_edge_in_hse06_ev": 4.83, "above_valence_edge_in_r2scan_ev": 0.59}, {"charges": "+2/+1", "above_valence_edge_in_hse06_ev": 1.34, "below_conduction_edge_in_hse06_ev": 4.39, "above_valence_edge_in_r2scan_ev": 0.9}, {"charges": "+1/0", "above_valence_edge_in_hse06_ev": 1.87, "below_conduction_edge_in_hse06_ev": 3.86, "above_valence_edge_in_r2scan_ev": 1.42}, {"charges": "0/−1", "above_valence_edge_in_hse06_ev": 3.78, "below_conduction_edge_in_hse06_ev": 1.96, "above_valence_edge_in_r2scan_ev": 3.23}], "vertical_levels": [{"from_charge": "+3", "to_charge": "+2", "above_valence_edge_in_hse06_ev": 2.18, "below_conduction_edge_in_hse06_ev": 3.55}, {"from_charge": "+2", "to_charge": "+3", "above_valence_edge_in_hse06_ev": -0.5, "below_conduction_edge_in_hse06_ev": 6.23, "notes_on_hse06": ["Here it lies within the valence band."]}, {"from_charge": "+2", "to_charge": "+1", "above_valence_edge_in_hse06_ev": 3.29, "below_conduction_edge_in_hse06_ev": 2.44}, {"from_charge": "+1", "to_charge": "+2", "above_valence_edge_in_hse06_ev": -0.59, "below_conduction_edge_in_hse06_ev": 6.32, "notes_on_hse06": ["Here it lies within the valence band."]}, {"from_charge": "+1", "to_charge": "0", "above_valence_edge_in_hse06_ev": 3.52, "below_conduction_edge_in_hse06_ev": 2.21}, {"from_charge": "0", "to_charge": "+1", "above_valence_edge_in_hse06_ev": 0.33, "below_conduction_edge_in_hse06_ev": 5.4}, {"from_charge": "0", "to_charge": "−1", "above_valence_edge_in_hse06_ev": 5.19, "below_conduction_edge_in_hse06_ev": 0.54}, {"from_charge": "−1", "to_charge": "0", "above_valence_edge_in_hse06_ev": 2.31, "below_conduction_edge_in_hse06_ev": 3.42}], "u_by_charge_in_hse06_ev": {"+2": 0.44, "+1": 0.53, "0": 1.91}, "states_in_hse06": [{"charge": "+3", "unpaired_electrons": 0, "lowest_of_the_charges_tried_at_fermi_levels": "below 0.90 eV", "formation_energy_in_r2scan_ev": 0.4, "correction_included_in_hse06_ev": 1.21, "bonds_of_the_added_Cr": "O at 1.54, O at 1.59, O at 1.68, O at 1.74 Å", "other_minima": [{"uncorrected_energy_over_this_in_hse06_ev": 0.47, "unpaired_electrons": 2, "carriers": "some trapped elsewhere in the film"}], "unpaired_electrons_tried_in_either_method": [0, 2], "starts": {"HSE06": 2, "r²SCAN": 17}, "largest_force_ev_per_angstrom": 0.012, "relaxed_positions_of_atoms_that_moved_over_0.15_angstrom": {"Al1": [2.66, 2.85, 4.43], "Al3": [3.93, 4.74, 6.09], "Al5": [4.47, 5.14, 3.11], "Al9": [9.76, 6.57, 5.76], "Al10": [6.47, 9.23, 1.97], "Al12": [9.81, 4.29, 2.11], "Al13": [10.0, 7.74, 8.55], "Al14": [6.88, 6.07, 1.95], "Al16": [0.94, 8.37, 3.97], "Al19": [2.77, 5.71, 9.02], "Al20": [3.69, 7.74, 2.33], "Al22": [1.06, 8.79, 6.89], "Al23": [0.8, 0.58, 4.52], "Al24": [1.8, 5.43, 1.02], "Al25": [1.72, 5.58, 3.8], "Al27": [10.29, 3.66, 5.12], "Hf28": [7.23, 8.55, 7.13], "Hf29": [4.99, 6.9, 10.55], "Hf31": [9.37, 1.09, 7.19], "Hf33": [4.37, 7.58, 7.2], "Hf34": [7.41, 0.2, 9.85], "Hf35": [8.37, 0.98, 2.45], "Hf36": [7.68, 6.29, 9.04], "Hf40": [6.95, 3.21, 6.96], "O43": [8.06, 4.66, 1.83], "O44": [10.1, 7.96, 6.79], "O45": [2.5, 8.71, 3.27], "O46": [3.37, 5.88, 7.27], "O49": [1.09, 8.1, 8.73], "O51": [10.45, 2.86, 1.37], "O52": [0.78, 6.77, 4.69], "O53": [5.97, 8.74, 0.3], "O56": [7.93, 6.54, 6.99], "O57": [6.06, 0.37, 1.29], "O59": [10.22, 4.96, 6.36], "O60": [0.8, 10.34, 7.62], "O61": [8.44, 6.69, 4.56], "O62": [2.46, 3.81, 0.71], "O63": [0.51, 5.28, 2.2], "O66": [7.07, 4.44, 8.7], "O67": [0.95, 0.99, 10.64], "O68": [8.17, 1.88, 0.55], "O70": [10.08, 0.58, 3.16], "O71": [5.63, 4.65, 6.33], "O72": [1.75, 6.31, 10.46], "O73": [7.38, 7.7, 2.36], "O74": [0.84, 8.71, 11.51], "O79": [4.95, 8.9, 2.91], "O82": [5.04, 6.39, 1.81], "O83": [0.95, 2.14, 8.35], "O84": [2.77, 6.12, 2.39], "O86": [3.51, 5.53, 4.57], "O87": [0.62, 9.55, 5.2], "O89": [5.97, 7.39, 8.6], "O90": [0.14, 1.75, 5.7], "O91": [7.77, 4.23, 5.39], "O93": [4.11, 5.13, 10.1], "O94": [9.93, 8.49, 2.88], "O95": [8.39, 8.37, 8.96], "O99": [6.59, 2.04, 9.29], "O100": [3.34, 0.37, 2.03], "O101": [6.88, 5.97, 0.04], "O102": [3.12, 3.16, 6.14], "O103": [1.73, 1.75, 3.42], "O104": [3.52, 8.27, 0.65], "O105": [1.33, 4.02, 4.43], "O106": [2.67, 0.24, 5.06], "O108": [9.47, 7.45, 0.45], "O109": [3.56, 7.42, 9.14], "O110": [6.26, 5.2, 3.56], "O111": [9.35, 3.58, 3.64], "Cr112": [9.91, 8.74, 1.16]}}, {"charge": "+2", "unpaired_electrons": 1, "carriers": "on or beside the defect", "lowest_of_the_charges_tried_at_fermi_levels": "above 0.90 eV and below 1.34 eV", "formation_energy_in_r2scan_ev": 0.99, "correction_included_in_hse06_ev": 0.57, "bonds_of_the_added_Cr": "O at 1.58, O at 1.63, O at 1.79, O at 1.84 Å", "atoms_with_most_spin": [{"atom": "Cr112", "spin": 0.99}], "other_minima": [{"uncorrected_energy_over_this_in_hse06_ev": 0.66, "unpaired_electrons": 3, "carriers": "some trapped elsewhere in the film"}], "unpaired_electrons_tried_in_either_method": [1, 3], "starts": {"HSE06": 2, "r²SCAN": 14}, "largest_force_ev_per_angstrom": 0.03, "relaxed_positions_of_atoms_that_moved_over_0.15_angstrom": {"Al1": [2.67, 2.84, 4.42], "Al3": [3.93, 4.77, 6.09], "Al5": [4.46, 5.14, 3.1], "Al9": [9.77, 6.57, 5.73], "Al10": [6.44, 9.21, 1.98], "Al12": [9.79, 4.29, 2.09], "Al13": [10.05, 7.75, 8.5], "Al14": [6.85, 6.04, 1.95], "Al16": [0.85, 8.38, 3.89], "Al19": [2.76, 5.73, 9.0], "Al20": [3.65, 7.75, 2.32], "Al22": [1.09, 8.79, 6.83], "Al23": [0.78, 0.58, 4.5], "Al24": [1.79, 5.43, 1.0], "Al25": [1.71, 5.59, 3.78], "Al27": [10.31, 3.67, 5.11], "Hf28": [7.26, 8.54, 7.13], "Hf29": [4.97, 6.89, 10.55], "Hf31": [9.37, 1.09, 7.18], "Hf33": [4.39, 7.6, 7.23], "Hf34": [7.45, 0.18, 9.85], "Hf35": [8.35, 0.88, 2.38], "Hf36": [7.75, 6.36, 9.15], "Hf40": [6.94, 3.21, 7.01], "O44": [10.1, 7.98, 6.74], "O45": [2.45, 8.73, 3.24], "O46": [3.36, 5.91, 7.25], "O47": [9.76, 6.08, 8.89], "O49": [1.16, 8.05, 8.63], "O51": [10.44, 2.85, 1.38], "O52": [0.77, 6.77, 4.66], "O53": [5.95, 8.73, 0.31], "O56": [7.95, 6.55, 7.04], "O57": [6.0, 0.36, 1.31], "O59": [10.22, 4.96, 6.34], "O60": [0.8, 10.32, 7.6], "O61": [8.42, 6.67, 4.59], "O62": [2.45, 3.81, 0.7], "O63": [0.49, 5.28, 2.17], "O66": [7.14, 4.5, 8.71], "O67": [0.97, 1.02, 10.62], "O68": [8.15, 1.89, 0.52], "O69": [9.34, 3.7, 10.08], "O70": [10.05, 0.6, 3.16], "O71": [5.62, 4.66, 6.38], "O72": [1.75, 6.29, 10.43], "O73": [7.31, 7.68, 2.4], "O74": [0.76, 8.68, 11.36], "O79": [4.91, 8.9, 2.91], "O82": [5.01, 6.39, 1.81], "O83": [0.96, 2.14, 8.31], "O84": [2.74, 6.13, 2.38], "O87": [0.63, 9.55, 5.17], "O89": [6.01, 7.41, 8.63], "O90": [0.14, 1.75, 5.68], "O91": [7.73, 4.21, 5.41], "O93": [4.09, 5.12, 10.07], "O94": [9.84, 8.49, 2.86], "O95": [8.45, 8.4, 8.93], "O99": [6.61, 2.07, 9.23], "O101": [6.83, 5.94, 0.06], "O102": [3.13, 3.17, 6.13], "O103": [1.72, 1.76, 3.42], "O104": [3.49, 8.27, 0.64], "O105": [1.35, 4.02, 4.43], "O106": [2.66, 0.26, 5.05], "O108": [9.2, 7.33, 0.36], "O109": [3.57, 7.43, 9.14], "O110": [6.24, 5.14, 3.53], "Cr112": [9.82, 8.61, 1.03]}}, {"charge": "+1", "unpaired_electrons": 2, "carriers": "on or beside the defect", "lowest_of_the_charges_tried_at_fermi_levels": "above 1.34 eV and below 1.87 eV", "formation_energy_in_r2scan_ev": 1.9, "correction_included_in_hse06_ev": 0.22, "bonds_of_the_added_Cr": "O at 1.73, O at 1.75, O at 1.76, O at 1.86 Å", "atoms_with_most_spin": [{"atom": "Cr112", "spin": 1.84}], "unpaired_electrons_tried_in_either_method": [0, 2], "starts": {"HSE06": 1, "r²SCAN": 15}, "largest_force_ev_per_angstrom": 0.016}, {"charge": "0", "unpaired_electrons": 3, "carriers": "on or beside the defect", "lowest_of_the_charges_tried_at_fermi_levels": "above 1.87 eV and below 3.78 eV", "formation_energy_in_r2scan_ev": 3.31, "bonds_of_the_added_Cr": "O at 1.83, O at 1.86, O at 1.86, O at 1.97 Å", "atoms_with_most_spin": [{"atom": "Cr112", "spin": 2.77}], "unpaired_electrons_tried_in_either_method": [1, 3], "starts": {"HSE06": 1, "r²SCAN": 10}, "largest_force_ev_per_angstrom": 0.035, "relaxed_positions_of_atoms_that_moved_over_0.15_angstrom": {"O74": [0.39, 8.38, 10.38], "O94": [9.79, 8.35, 2.94], "Cr112": [9.79, 8.49, 0.97]}}, {"charge": "−1", "unpaired_electrons": 4, "carriers": "on or beside the defect", "lowest_of_the_charges_tried_at_fermi_levels": "above 3.78 eV", "formation_energy_in_r2scan_ev": 6.55, "correction_included_in_hse06_ev": 0.05, "bonds_of_the_added_Cr": "O at 1.93, O at 2.02, O at 2.04, O at 2.05 Å", "atoms_with_most_spin": [{"atom": "Cr112", "spin": 3.67}], "unpaired_electrons_tried_in_either_method": [0, 2, 4], "starts": {"HSE06": 1, "r²SCAN": 12}, "largest_force_ev_per_angstrom": 0.02, "relaxed_positions_of_atoms_that_moved_over_0.15_angstrom": {"O74": [0.43, 8.45, 10.3], "O94": [9.8, 8.34, 3.02], "O108": [8.71, 6.98, 0.3], "Cr112": [9.92, 8.48, 1.01]}}]}